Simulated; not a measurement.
{"formula": "LaFeIrGe2", "space_group": "I-4m2", "property": "altermagnetism and spin splitting", "method": {"name": "r²SCAN", "program": "dft", "known_error": "Its classing of a given order agreed with a second analysis for all 137 antiferromagnets in our tests, so it is as sure as the calculated order and structure."}, "notes": ["In the calculated order, spins are opposed in all of the Fe–Fe pairs at 4.18 Å and in none at 5.91 Å. The real crystal's pattern can be another.", "The values leave out spin–orbit coupling.", "The remaining notes are on the crystal's structure and ground state.", "r²SCAN puts the magnetic metals Cr, Fe and Co too low in energy beside many of their compounds, so one that has been made can seem unstable, most of all where that element is among its competing phases.", "r²SCAN can give a metal moments that are too large, or that the real one lacks, and can choose the wrong order."], "caution": "The crystal's structure or ground state is in some doubt; see the notes after the results.", "structure": {"cell": {"a": 4.18, "c": 10.657}, "sites": [["La", "2a", 0, 0, 0], ["Fe", "2c", 0, 0.5, 0.25], ["Ir", "2d", 0, 0.5, 0.75], ["Ge", "4e", 0, 0, 0.3735]], "relaxed_in": "r²SCAN", "starting_structure": "a guess, made by putting other elements into a structure that a learned potential had relaxed, and scaling its cell"}, "values": {"is_altermagnet": false, "largest_spin_moment_within_a_sphere_μB": 2.9}, "ground_state": {"method": "r²SCAN", "program": "dft", "energy_above_hull_meV_per_atom": 77, "magnetic_order": "antiferromagnetic"}, "notes_on_the_results": {"notes": ["It isn't an altermagnet, since a translation takes one spin's atoms to the other's, which makes the two spins' bands the same at every k-point. None of the orders that were searched is one.", "The remaining notes are on the crystal's structure and ground state.", "In its magnetic order, a distortion strains the crystal by up to 0.7%, which is averaged out in the structure that is given."]}}